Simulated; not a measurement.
{"formula": "Cs2TlRh3F12", "space_group": "R-3m", "property": "band gap", "method": {"name": "HSE06, without phonons or spin–orbit coupling, but for the values that name the coupling", "program": "dft", "known_error": "In our tests on 13 compounds of Ru, Rh or Os without moments, to which it gave under 2.3 eV, HSE06's gap was always wider than the measured one, by 0.35 eV on average."}, "notes": ["If this gap lies between the filled and the empty d levels of Rh, excitations within that shell can absorb light far below it.", "The change that spin–orbit coupling makes to the gap is from HSE06 made self-consistent with it.", "In our tests on five halides of Tl or Pb, HSE06's gap with the coupling was 0.4 to 1.0 eV narrower than the measured one.", "Coordinates of k are in the reciprocal axes of the conventional cell."], "values": {"band_gap_eV": 2.87, "gap_type": "direct", "valence_top_at": "Γ", "conduction_bottom_at": "Γ", "least_direct_gap_eV": 2.87, "band_gap_with_spin_orbit_eV": 2.79, "least_direct_gap_with_spin_orbit_eV": 2.79}, "structure": {"cell": {"a": 7.393, "c": 19.586}, "sites": [["Cs", "6c", 0, 0, 0.3819], ["Tl", "3a", 0, 0, 0], ["Rh", "9d", 0.5, 0, 0.5], ["F", "18h", 0.1354, 0.8646, 0.1501], ["F", "18h", 0.1439, 0.8561, 0.7343]], "relaxed_in": "r²SCAN", "starting_structure": "a calculated one from the Alexandria database"}, "ground_state": {"method": "r²SCAN", "program": "dft", "energy_above_hull_meV_per_atom": 0, "band_gap_eV": 1.3, "band_gap_with_spin_orbit_eV": 1.23, "magnetic_order": "none"}, "notes_on_the_results": {"notes": ["The conduction bands are as low at the zone-boundary point k = (0, 0, 1.5), to within 0.01 eV."]}, "run_times": {"this_property": ["HSE06 single point (18 atoms, 4×4×4 k-mesh): 22 s on 16 vCPUs (AMD EPYC).", "HSE06 single point with band energies (18 atoms, 16 k-points, bands at 1 k-point): 11 s on 16 vCPUs (AMD EPYC).", "HSE06+SOC single point with band energies (18 atoms, 16 k-points, bands at 1 k-point): 99 s on 32 vCPUs (Intel Xeon).", "Together these used 62 vCPU-minutes."]}}